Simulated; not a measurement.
{"formula": "PtAg6Au12", "space_group": "R-3", "property": "orbital make-up of the electronic states", "method": {"name": "r²SCAN, with Löwdin's projections of the states", "program": "our DFT code", "known_error": "In our tests on 61 crystals, our DFT code and VASP agreed within 0.05 eV on a centre and 1 point on a share nine times in ten, but another choice of orbitals often changes a share by 10 to 60% of itself, and typically moves a centre by 0.1 eV, or by 0.3 for an early metal's d and 0.7 for a metal's p."}, "notes": ["Our DFT code projects the states on free atoms' orbitals, made orthogonal by Löwdin's method, and our own script averages over energy, so counts and shares are approximate.", "A shell's centre is the mean energy of the middle 80% of its filled states, over all its element's atoms, and its marks are the means around their 10% and 90% points. Its count includes its share of the bonds, so a formally empty shell has one too.", "Energies are from the Fermi level, and states are counted down to −12 eV. A shell may have gaps between its marks, so its centre is a mean and needn't be a level. Weight in a distant band can pull a mark far out, and the centre too.", "Densities of states are of both spins, and are converged to about 5%, except beside narrow peaks and in dips. Those at the Fermi level are averaged over about 0.1 eV, so beside a steep edge they take in its tail.", "These states are calculated without spin–orbit coupling, which would split Au 5d and Pt 5d."], "caution": "Some of these results are doubtful; see the notes after them.", "structure": {"cell": {"a": 12.622, "c": 7.146}, "sites": [["Pt", "3a", 0, 0, 0], ["Ag", "18f", 0.0181, 0.1397, 0.6663], ["Au", "18f", 0.0347, 0.2808, 0.3334], ["Au", "18f", 0.073, 0.5606, 0.6686]], "relaxed_in": "r²SCAN", "starting_structure": "a calculated one from the Alexandria database"}, "values": {"filled_shells": {"Pt 5d": {"electrons_per_atom": 9.3, "centre_eV": -2.34, "lower_mark_eV": -5.3, "upper_mark_eV": -1.1}, "Ag 4d": {"electrons_per_atom": 9.9, "centre_eV": -4.6, "lower_mark_eV": -6.2, "upper_mark_eV": -2.9}, "Au 5d": {"electrons_per_atom": 9.8, "centre_eV": -4.3, "lower_mark_eV": -6.3, "upper_mark_eV": -2.3}}, "states_at_the_fermi_level_per_eV_per_atom": 0.29, "mean_states_per_eV_per_atom_in_ranges_from_the_fermi_level": {"−1.5 to 0 eV": 0.32, "−0.3 to 0 eV": 0.27, "0 to 0.3 eV": 0.28, "0 to 1.5 eV": 0.26}, "shares_at_the_fermi_level_percent": {"Au 5d": 19, "Pt 5d": 7, "Ag 4d": 5, "the rest": 68}, "states_at_the_fermi_level_per_eV_per_atom_of_its_element": {"Pt 5d": 0.42, "Ag 4d": 0.049, "Au 5d": 0.089}}, "ground_state": {"method": "r²SCAN", "program": "our DFT code", "energy_above_hull_meV_per_atom": 22, "magnetic_order": "none"}, "notes_on_the_results": {"notes": ["Within 1.5 eV of the Fermi level the density of states, per eV and atom and averaged over about 0.1 eV, is highest (0.79) at the lower end of that range. Within 1.5 eV of the Fermi level it is lowest (0.25) at +0.85 eV.", "The rest of the states lies in shells that aren't named, such as most elements' outer s, or in no orbital, as between the atoms. At the Fermi level it is so large that the named shells are a poor description. Most metals' empty p shells aren't projected on, so their neighbours' counts and shares take in part of that weight."]}, "run_times": {"this_property": ["Our DFT code, r²SCAN single point with density of states (19 atoms, 6×6×6 k-mesh, 11×11×11 k-mesh for the density of states): 2.0 min on 16 vCPUs (Intel Xeon)."]}}